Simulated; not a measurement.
{"fragment": "CH3CHI", "formula": "C2H4I", "covered_by": "(Cp)*, 3 in the cell, or 1.9 a nm²", "abbreviations": {"Cp": "cyclopentadienyl, C5H5"}, "face": "Rh(111)", "about": "Part of a network of reactions for the thermal atomic layer deposition of Rh on itself. The slab was cut from the crystal at rev-vdW-DF2's lattice (a = 3.811 Å), and is 6.6 Å thick, with its lowest 50% of atoms held. In rev-vdW-DF2's tests of this slab with Cl, CO and an adatom, a finer k-mesh than the energies' moved an energy of adsorption by up to 0.01 eV (0.6%), a wider cell (where the site was the same) by 0.04 eV (2.1%), and more held layers by 0.06 eV (3.0%), where the percentages are of those energies' mean size. The clean slab has no moment in rev-vdW-DF2, but r²SCAN+rVV10 has a magnetic state that is 3 meV an atom lower, which isn't used.", "method": "Plane-wave PAW DFT in our DFT code. rev-vdW-DF2 made the structures and vibrations, from starts that learned potentials proposed, and r²SCAN+rVV10, optB88-vdW and RPBE are single points on those structures. optB88-vdW is close kin to rev-vdW-DF2, so their agreement shows little. RPBE has no dispersion, so it binds large fragments too weakly, to the slab and to each other. A star marks what is adsorbed. Energies are electronic, with no zero-point energy unless they say so. PET-MAD ran with D3 dispersion. The slab is Rh100, with its lowest 50 atoms held, in a cell of 1.57 nm² by 25 Å, with a dipole correction. Its k-mesh is 2×2 shifted for structures and 3×3 for energies, which are extrapolated from a Gaussian smearing of 0.2 eV. Each energy had a search for lower electronic states. rev-vdW-DF2's also tested for a magnet, and the other methods have spin only where it found one. In a bond or a structure the slab's atoms are marked (s) and the layer's (l), and z is from the slab's highest atom under the layer alone. Atoms count as bonded within 1.22 times the sum of their covalent radii plus 0.1 Å, and hollows of different stacking aren't told apart. The layer's copies are spectators, and whatever the equation names is added to them. Every structure has that same count, which stay whole on the slab but are arranged anew, and its energy is taken against the layer alone, as its own search arranged it, which needn't be the lowest way. What is added can squeeze the spectators into the rest of a small cell, which can cost more than on a wide face at this coverage. Only a metal atom that is added, bare or in a complex, may bond to spectators, and not if one of its ligands is their like. Any other bond to one counts as another species, and so as another step. Whether such a layer would form, or last at a process's temperature, isn't tested here.", "the_layer_alone_in_rev-vdW-DF2": {"copies_by_their_bonds": {"C to 1 Rh (×5)": 3}}, "known_errors": ["Against 9 binding energies of H, O and small molecules on Ru, Rh and Ir, derived from measurements, the mean absolute error was 0.33 eV (29% of the mean size) in rev-vdW-DF2, 0.49 (43%) in r²SCAN+rVV10, 0.33 (29%) in optB88-vdW and 0.29 (25%) in RPBE. In rev-vdW-DF2, all of them were too strong. RPBE's error is mostly that of NH₃ and two alkanes, which it binds too weakly or not at all. In rev-vdW-DF2, 7 differences between them of over 0.2 eV (0.61 on average) were 25% off, and 100% had the right sign. So rev-vdW-DF2 missed our pass mark (0.2 eV and 25%, with differences under 50% off and 85% right in sign). Trends between faces are barely tested. No measured case had a halogen, a precursor or a large ligand, or was on Mo or a compound.", "That check is of clean faces. Among spectators only two values were checked, water's binding among O on Ru and CO's barrier to burning among O on Rh (with 0.44 of a layer, against the measured 0.5), and the mean absolute error was 0.18 eV (20% of the mean size) in rev-vdW-DF2, 0.33 (37%) in r²SCAN+rVV10, 0.18 (21%) in optB88-vdW and 0.27 (30%) in RPBE. These are too few for a pass.", "A lower arrangement may exist. A fragment that is no step's reactant has seldom had such a start.", "Of 161 random states and tops on covered faces, a search twice as long from another seed found one lower by over 0.1 eV for 29 (18%), by 1.12 eV at most, and only a higher one for 25. It found one for 1 of the 2 that had none.", "In 14 random cases with no spin in the narrower cells, VASP's r²SCAN+rVV10 gave the saddles' heights over their two ends within 0.008 eV of this program's on average (1.0% of their mean size), and 0.04 eV at worst."], "search": "The learned potential PET-MAD relaxed 56 starts, and then 32 changes to the lowest. Some were set aside, as it broke up (49 starts); a spectator broke up (3 starts); it bonded to a spectator (1 start). Another learned potential relaxed the lowest again. DFT relaxed 4 of the proposed structures.", "outcome": "No minimum was found in which it and the layer both stay whole, with no bond between them that would count as another species. In rev-vdW-DF2 the lowest of the starts that broke gave CH3CH* + I*.", "run_times": ["a search for a fragment's layers with the learned potential PET-MAD (160 atoms): 1,438 s on 16 vCPUs (AMD EPYC).", "anneals by molecular dynamics, and relaxations with a learned potential, and not DFT (130 atoms): 100 s on one shared H100.", "relaxations with a learned potential, and not DFT, 2 runs (130 to 137 atoms): 1 to 2 s each on one shared H100.", "rev-vdW-DF2 relaxation of a slab in our DFT code, 8 runs (130 to 137 atoms): 118 to 1,197 s each on 16 vCPUs (AMD EPYC, Intel Xeon).", "rev-vdW-DF2 single point on a slab in our DFT code, with a search for lower electronic states, 2 runs (130 atoms): 117 to 813 s each on 16 vCPUs (AMD EPYC).", "a search for a fragment's poses with the learned potential PET-MAD (107 atoms): 432 s on 16 vCPUs (AMD EPYC).", "a search for a fragment's poses among spectators with the learned potential PET-MAD (137 atoms): 859 s on 16 vCPUs (Intel Xeon).", "r²SCAN+rVV10 single point on a slab in our DFT code, with a search for lower electronic states (130 atoms): 287 s on 16 vCPUs (AMD EPYC).", "optB88-vdW single point on a slab in our DFT code, with a search for lower electronic states (130 atoms): 89 s on 16 vCPUs (AMD EPYC).", "RPBE single point on a slab in our DFT code, with a search for lower electronic states (130 atoms): 79 s on 16 vCPUs (AMD EPYC)."]}